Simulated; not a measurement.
{"formula": "Zr3NiAl3Ge2", "space_group": "P-62m", "property": "orbital make-up of the electronic states", "method": {"name": "r²SCAN, with Löwdin's projections of the states", "program": "our DFT code", "known_error": "In our tests on 61 crystals, our DFT code and VASP agreed within 0.05 eV on a centre and 1 point on a share nine times in ten, but another choice of orbitals often changes a share by 10 to 60% of itself, and typically moves a centre by 0.1 eV, or by 0.3 for an early metal's d and 0.7 for a metal's p."}, "notes": ["Our DFT code projects the states on free atoms' orbitals, made orthogonal by Löwdin's method, and our own script averages over energy, so counts and shares are approximate.", "A shell's centre is the mean energy of the middle 80% of its filled states, over all its element's atoms, and its marks are the means around their 10% and 90% points. Its count includes its share of the bonds, so a formally empty shell has one too.", "Energies are from the Fermi level, and states are counted down to −12 eV, or −17 for Zr 4d, Al 3p, Ge 4s and Ge 4p. A shell may have gaps between its marks, so its centre is a mean and needn't be a level. Weight in a distant band can pull a mark far out, and the centre too.", "Densities of states are of both spins, and are converged to about 5%, except beside narrow peaks and in dips. Those at the Fermi level are averaged over about 0.1 eV, so beside a steep edge they take in its tail.", "The rest of the states lies in shells that aren't named, such as most elements' outer s, or in no orbital, as between the atoms. Most metals' empty p shells aren't projected on, so their neighbours' counts and shares take in part of that weight."], "values": {"filled_shells": {"Zr 4d": {"electrons_per_atom": 3.2, "centre_eV": -2.39, "lower_mark_eV": -6.3, "upper_mark_eV": -0.2}, "Ni 3d": {"electrons_per_atom": 8.9, "centre_eV": -2.49, "lower_mark_eV": -3.6, "upper_mark_eV": -1.0}, "Al 3p": {"electrons_per_atom": 2.2, "centre_eV": -3.84, "lower_mark_eV": -8.7, "upper_mark_eV": -1.0}, "Ge 4s": {"electrons_per_atom": 1.2, "centre_eV": -9.59, "lower_mark_eV": -10.8, "upper_mark_eV": -5.6}, "Ge 4p": {"electrons_per_atom": 3.0, "centre_eV": -3.54, "lower_mark_eV": -6.3, "upper_mark_eV": -1.6}}, "states_at_the_fermi_level_per_eV_per_atom": 0.49, "mean_states_per_eV_per_atom_in_ranges_from_the_fermi_level": {"−1.5 to 0 eV": 0.45, "−0.3 to 0 eV": 0.87, "0 to 0.3 eV": 0.34, "0 to 1.5 eV": 0.46}, "shares_at_the_fermi_level_percent": {"Zr 4d": 65, "Ni 3d": 13, "Al 3p": 9, "Ge 4p": 4, "the rest": 9}, "states_at_the_fermi_level_per_eV_per_atom_of_its_element": {"Zr 4d": 0.95, "Ni 3d": 0.57, "Al 3p": 0.14, "Ge 4s": 0.008, "Ge 4p": 0.087}}, "structure": {"cell": {"a": 6.755, "c": 3.843}, "sites": [["Zr", "3f", 0.392, 0, 0], ["Ni", "1a", 0, 0, 0], ["Al", "3g", 0.7656, 0, 0.5], ["Ge", "2d", "1/3", "2/3", 0.5]], "relaxed_in": "r²SCAN", "starting_structure": "a calculated one from the Alexandria database"}, "ground_state": {"method": "r²SCAN", "program": "our DFT code", "energy_above_hull_meV_per_atom": 29, "magnetic_order": "none"}, "notes_on_the_results": {"notes": ["Within 1.5 eV of the Fermi level the density of states, per eV and atom and averaged over about 0.1 eV, is highest (1.03) at −0.20 eV. It stays above half of that from −0.42 to −0.03 eV. Within 1.5 eV of the Fermi level it is lowest (0.20) at +0.30 eV."]}, "run_times": {"this_property": ["Our DFT code, r²SCAN single point with density of states (9 atoms, 324 k-points, 2,057-point k-mesh for the density of states): 50 s on 4 vCPUs (AMD EPYC)."]}}